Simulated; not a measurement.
{"formula": "MnWO4", "space_group": "P2/c", "property": "the electronic and static permittivities, Born charges and optical vibrations at Γ", "method": {"name": "the dielectric response, starting from the crystal as relaxed in r²SCAN+D4", "program": "our DFT code", "run_in": "r²SCAN+D4, with HSE06's ε∞", "as_run": ["Our DFT code calculated the vibrations at Γ and the Born charges in r²SCAN+D4, from the forces and the Berry phases with atoms moved, for the relaxed crystal, in its magnetic order. Perturbation theory here doesn't take that functional with spin, so the electronic permittivity is HSE06's, on the same structure. In our tests HSE06's electronic permittivity was 5% below the measured one in MnO, and 7 to 25% below PBEsol+U's in four oxides."], "by_quantity": ["birefringence: HSE06, on the structure from r²SCAN+D4, of the electrons alone, at long wavelengths; in size", "electronic permittivity: HSE06, on the structure from r²SCAN+D4", "refractive index: HSE06, on the structure from r²SCAN+D4, of the electrons alone, at long wavelengths"], "in_general": "Perturbation theory gives the electronic permittivity and, except in most magnets, the Born charges. Where it can't take the ground state's functional, another stands in. Harmonic vibrations give the ions' part. Against measurements, r²SCAN's electronic permittivity was typically 5% off (HSE06's 2%), at worst 31% high or 66% low, and the top frequency 3%. Across 120 crystals, r²SCAN's static permittivity was typically 4% off below 20, and 21% above. Our DFT code gives the electrons' response and force constants. A repeat uses VASP. Our own scripts take slopes where runs give only forces or Berry phases, impose symmetry and sum rules, find the modes, and apply Gonze and Lee's formulas."}, "notes": ["Our DFT code calculated the vibrations at Γ and the Born charges in r²SCAN+D4, from the forces and the Berry phases with atoms moved, for the relaxed crystal, in its magnetic order. Perturbation theory here doesn't take that functional with spin, so the electronic permittivity is HSE06's, on the same structure. In our tests HSE06's electronic permittivity was 5% below the measured one in MnO, and 7 to 25% below PBEsol+U's in four oxides."], "structure": {"cell": {"a": 4.766, "b": 5.735, "c": 4.981, "beta": 90.91}, "sites": [["Mn", "2e", 0, 0.181, 0.25], ["W", "2f", 0.5, 0.6824, 0.25], ["O", "4g", 0.246, 0.1235, 0.6018], ["O", "4g", 0.2864, 0.3956, 0.0581]], "relaxed_in": "r²SCAN+D4", "starting_structure": "a measured one from the Crystallography Open Database"}, "values": {"electronic_permittivity": "4.92 (in HSE06, on the structure from r²SCAN+D4)", "static_permittivity": 15.2, "refractive_index": "2.218 (in HSE06, on the structure from r²SCAN+D4)", "birefringence": "0.159 (in HSE06, on the structure from r²SCAN+D4)", "lowest_optical_vibration_at_Γ_in_cm⁻¹": "92 (in r²SCAN+D4)", "highest_vibration_at_Γ_without_the_longitudinal_shift_in_cm⁻¹": "847 (in r²SCAN+D4)", "highest_vibration_at_Γ_with_the_longitudinal_shift_in_cm⁻¹": 883}, "notes_on_the_results": {"notes": ["Electronic permittivity ε∞, with the ions held: 4.58 along b, and from 4.90 to 5.28 in the plane of a and c, with a mean of 4.92. Well below the gap and above the vibrations, the mean gives a refractive index of 2.218, and the birefringence is 0.159.", "Born charges in e, as means over directions: Mn +2.74 (principal values +2.48, +2.55 and +3.18), W +6.28 (principal values +5.49, +5.81 and +7.53), O1 −2.09 (principal values −3.90, −1.39 and −0.97), O2 −2.42 (principal values −3.91, −2.35 and −1.00).", "Static permittivity, with the ions free and the cell held: 12.3 along b, and from 14.2 to 19.2 in the plane of a and c, with a mean of 15.2. Of the 10.3 that the ions add to the mean, 2.05 comes from the vibration at 267 cm⁻¹ (kinetic energy 80% O and 12% W), 1.40 from that at 243 cm⁻¹ (82% O and 15% W) and 1.26 from that at 545 cm⁻¹ (90% O and 10% W). The lowest vibration that adds 0.1 or more is at 155 cm⁻¹ (47% O and 44% Mn), and adds 0.70. The polar vibrations' mean frequency, weighted by what each adds and taken over inverse squares, is 256 cm⁻¹.", "Optical vibrations at Γ, without the longitudinal shift, run from 92 to 847 cm⁻¹, and number 33. The lowest one's kinetic energy is 82% W and 10% Mn, and the highest one's 96% O. With the field that a long polar wave brings, the highest frequency in any direction is 883 cm⁻¹, and that vibration's kinetic energy is 88% O and 11% W.", "For comparison, the crystal was relaxed again and calculated wholly in PBEsol, with a U of 3.9 eV on Mn and 6.2 eV on W, without dispersion forces. Its volume there is 2.4% larger. That gives a mean electronic permittivity of 5.23 and a static one of 16.2, with the lowest vibration at 91 cm⁻¹."]}, "run_times": {"this_calculation": ["Our DFT code, r²SCAN+D4 finite-difference Γ-point phonons with their ground state (24 atoms, 75 k-points, spin-polarised): 12 min on 16 vCPUs (AMD EPYC).", "Our DFT code, r²SCAN+D4 single point with Berry-phase polarisation, 19 runs (24 atoms, 90 k-points, spin-polarised): 89 s to 3.4 min each on 16 vCPUs, summing to 42 min.", "Our DFT code, HSE06 single point (24 atoms, 18 k-points, spin-polarised): 2.0 min on 16 vCPUs (AMD EPYC).", "Our DFT code, HSE06 DFPT permittivity and Born charges with their ground state (24 atoms, 18 k-points, spin-polarised): 11 min on 32 vCPUs (Intel Xeon).", "Our DFT code, PBEsol+U single point (24 atoms, 36 k-points, spin-polarised): 48 s on 4 vCPUs (Intel Xeon).", "Our DFT code, PBEsol+U single point (24 atoms, 144 k-points, spin-polarised): 58 s on 16 vCPUs (Intel Xeon).", "Our DFT code, PBEsol+U relaxation (24 atoms, 36 k-points, spin-polarised, 7 steps): 28 s on 16 vCPUs (AMD EPYC).", "Our DFT code, PBEsol+U single point with band energies, 3 runs (24 atoms, 144 k-points, spin-polarised): from 24 s (bands at 20 k-points) to 92 s (bands at 94 k-points) on 16 vCPUs (Intel Xeon), summing to 2.9 min.", "Our DFT code, PBEsol+U DFPT Γ-point phonons, permittivity and Born charges with their ground state (24 atoms, 75 k-points, 144-point k-mesh for the field's response in a reduced basis, spin-polarised): 26 min on 16 vCPUs (Intel Xeon).", "Together these used 29 vCPU-hours."]}}